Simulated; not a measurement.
{"formula": "Li2AgReCl8", "space_group": "P2/m", "property": "orbital make-up of the electronic states", "method": {"name": "r²SCAN+rVV10, with Löwdin's projections of the states", "program": "our DFT code", "known_error": "In our tests on 61 crystals, our DFT code and VASP agreed within 0.05 eV on a centre and 1 point on a share nine times in ten, but another choice of orbitals often changes a share by 10 to 60% of itself, and typically moves a centre by 0.1 eV, or by 0.3 for an early metal's d and 0.7 for a metal's p."}, "notes": ["Our DFT code projects the states on free atoms' orbitals, made orthogonal by Löwdin's method, and our own script averages over energy, so counts and shares are approximate.", "A shell's centre is the mean energy of the middle 80% of its filled states, over all its element's atoms, and its marks are the means around their 10% and 90% points. Its count includes its share of the bonds, so a formally empty shell has one too.", "Energies are from the valence-band top, and states are counted down to −12 eV, or −17 for Cl 3p. A shell may have gaps between its marks, so its centre is a mean and needn't be a level. Weight in a distant band can pull a mark far out, and the centre too.", "The shares of the highest filled and the lowest empty state are means over any states that are degenerate with them. Those within 0.3 eV can differ, since a flatter band nearby can outweigh that state.", "The rest of the states lies in shells that aren't named, such as most elements' outer s, or in no orbital, as between the atoms. Most metals' empty p shells aren't projected on, so their neighbours' counts and shares take in part of that weight.", "These states are calculated without spin–orbit coupling, which would split Re 5d, and could mix or swap the make-up of the band edges.", "The remaining notes are on the crystal's structure and ground state.", "The ground state's two gaps alone don't show whether spin–orbit coupling has inverted the bands.", "Without a U, the gap in r²SCAN+rVV10 of a compound with moments on an open d shell can be several times too narrow.", "The magnetic orders were compared without spin–orbit coupling, which is strong on Re, and can change which is lowest.", "r²SCAN+rVV10 can choose the wrong magnetic order, or give one to a crystal that really has none."], "caution": "The crystal's structure or ground state is in some doubt; see the notes after the results.", "values": {"filled_shells": {"Ag 4d": {"electrons_per_atom": 9.6, "centre_eV": -3.15, "lower_mark_eV": -4.7, "upper_mark_eV": -1.2}, "Re 5d": {"electrons_per_atom": 4.9, "centre_eV": -3.4, "lower_mark_eV": -5.4, "upper_mark_eV": -0.3}, "Cl 3p": {"electrons_per_atom": 5.5, "centre_eV": -2.92, "lower_mark_eV": -5.1, "upper_mark_eV": -1.2}}, "shares_within_0.3_eV_of_the_valence_band_top_percent": {"Cl 3p": 49, "Re 5d": 47, "Ag 4d": 2, "the rest": 2}, "shares_within_0.3_eV_of_the_conduction_band_bottom_percent": {"Cl 3p": 57, "Ag 4d": 28, "Re 5d": 11, "the rest": 3}, "shares_of_the_highest_filled_state_percent": {"Cl 3p": 50, "Re 5d": 49, "the rest": 1}, "shares_of_the_lowest_empty_state_percent": {"Cl 3p": 60, "Ag 4d": 36, "the rest": 4}}, "structure": {"cell": {"a": 5.663, "b": 7.732, "c": 5.968, "beta": 94.55}, "sites": [["Li", "2i", 0, 0.2432, 0], ["Ag", "1g", 0.5, 0, 0.5], ["Re", "1h", 0.5, 0.5, 0.5], ["Cl", "2m", 0.2167, 0, 0.1778], ["Cl", "2n", 0.2345, 0.5, 0.1751], ["Cl", "4o", 0.2789, 0.2834, 0.6588]], "relaxed_in": "r²SCAN+rVV10", "starting_structure": "a calculated one from the Alexandria database"}, "ground_state": {"method": "r²SCAN+rVV10", "program": "our DFT code", "energy_above_hull_meV_per_atom": 26, "magnetic_order": "antiferromagnetic"}, "notes_on_the_results": {"notes": ["The remaining notes are on the crystal's structure and ground state.", "The crystal's strongest bonds, judged by their lengths, formed layers before its relaxation, and now form a three-dimensional network."]}, "run_times": {"this_property": ["Our DFT code, r²SCAN+rVV10 single point with density of states (24 atoms, 60 k-points, 350-point k-mesh for the density of states, spin-polarised): 2.0 min on 16 vCPUs (Intel Xeon)."]}}